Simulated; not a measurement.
{"series": "on several surfaces: first Si₂Cl₆ dissociates at its bond to SiCl₃; and in this step the fragment gives Cl to the face", "what_changes": "the surface", "about": "These values are gathered from the members' own records, and the series may have further members that aren't given here. A pair of members is compared in the methods that have both. The methods disagree on it if two put it in opposite orders, each by more than any stated margin, and it's otherwise too close to tell if one is within that margin. Signs are counted likewise. A percentage is null where the mean size is within the margin. Agreement between methods doesn't show that they're right.", "quantities": [{"quantity": "the barrier from the lowest earlier minimum on the surface to the saddle, in eV", "methods_and_checks": ["Plane-wave PAW DFT on slabs in the DFT code, with no zero-point terms. A learned potential proposed the structures, r²SCAN+rVV10 converged them, and any other method is a single point on those. This sort of step hasn't been checked against measurements. Where 17 of our saddles' energies from the gas were set against experiments, mostly for small molecules on silicon and metals, r²SCAN+rVV10 was off by 0.38 eV on average (70% of their mean size), and too low in 16. On the same structures the error was 0.30 eV (55%) in rev-vdW-DF2, 0.28 eV (51%) in RPBE. RPBE has no dispersion term, so can put a state that dispersion binds, as it does a large adsorbed molecule, far too high. The methods' agreement is therefore also counted without it."], "members": [{"member": "bare Ge(100), with buckled dimers (p(2×2))", "note": "Its own record lists a doubt. Its saddle is very loose, or another motion's.", "r²SCAN+rVV10": 1.13, "HSE06-D3(BJ)": 1.18, "rev-vdW-DF2": 1.02, "RPBE": 1.07}, {"member": "bare Si(100), with buckled dimers (p(2×2))", "note": "Its own record lists a doubt.", "r²SCAN+rVV10": 0.81, "HSE06-D3(BJ)": 0.8, "rev-vdW-DF2": 0.71, "RPBE": 0.73}, {"member": "bare TiN(100)", "note": "Its own record lists a doubt. The program warned of one of its states in rev-vdW-DF2 and RPBE.", "r²SCAN+rVV10": 0.78, "rev-vdW-DF2": 0.68, "RPBE": 0.78}, {"member": "bare anatase TiO₂(101)", "note": "Its own record lists a doubt. The program warned of one of its states in HSE06-D3(BJ).", "r²SCAN+rVV10": 1.07, "HSE06-D3(BJ)": 1.04, "rev-vdW-DF2": 1.04, "RPBE": 1.23}, {"member": "bare cubic TaN(100), distorted", "note": "Its own record lists a doubt. ", "r²SCAN+rVV10": 0.1, "rev-vdW-DF2": 0.07, "RPBE": 0.24}, {"member": "bare monoclinic HfO₂(-111)", "r²SCAN+rVV10": 0.8, "HSE06-D3(BJ)": 0.8, "rev-vdW-DF2": 0.8, "RPBE": 1.19, "ωB97M-V": 0.83}, {"member": "bare monoclinic ZrO₂(-111)", "note": "Only a part of the step has a saddle."}, {"member": "bare wurtzite ZnO(10-10)", "r²SCAN+rVV10": 0.45, "HSE06-D3(BJ)": 0.46, "rev-vdW-DF2": 0.41, "RPBE": 0.39, "ωB97M-V": 0.45}, {"member": "bare α-Al₂O₃(0001)", "note": "Its own record lists a doubt.", "r²SCAN+rVV10": 0.1, "HSE06-D3(BJ)": 0.13, "rev-vdW-DF2": 0.1, "RPBE": 0.01, "ωB97M-V": 0.09}, {"member": "bare β-Si₃N₄(0001)", "note": "Its own record lists a doubt. It counts from a metastable form of the surface, which other members may not.", "r²SCAN+rVV10": 0.61, "HSE06-D3(BJ)": 0.6, "rev-vdW-DF2": 0.53, "RPBE": 0.57, "ωB97M-V": 0.65}], "agreement": {"margin": 0.03, "all methods but RPBE": {"on_each_member's_sign": {"agree": 9, "disagree": 0}, "on_each_pair's_order": {"agree": 31, "disagree": 0, "too_close_to_tell": 5}}, "all methods": {"on_each_member's_sign": {"agree": 8, "disagree": 0, "too_close_to_tell": 1}, "on_each_pair's_order": {"agree": 30, "disagree": 2, "too_close_to_tell": 4}}, "rev-vdW-DF2 against r²SCAN+rVV10": {"on_each_member's_sign": {"agree": 9, "disagree": 0}, "on_each_pair's_order": {"agree": 31, "disagree": 0, "too_close_to_tell": 5}, "mean_difference": -0.0544, "mean_absolute_difference_as_percent_of_the_mean_size": 8.4, "mean_absolute_difference_in_changes_between_members_as_percent_of_their_mean_size": 11.7}, "HSE06-D3(BJ) against r²SCAN+rVV10": {"on_each_member's_sign": {"agree": 7, "disagree": 0}, "on_each_pair's_order": {"agree": 20, "disagree": 0, "too_close_to_tell": 1}, "mean_difference": 0.00571, "mean_absolute_difference_as_percent_of_the_mean_size": 2.8, "mean_absolute_difference_in_changes_between_members_as_percent_of_their_mean_size": 7.5}, "ωB97M-V against r²SCAN+rVV10": {"on_each_member's_sign": {"agree": 4, "disagree": 0}, "on_each_pair's_order": {"agree": 6, "disagree": 0}, "mean_difference": 0.015, "mean_absolute_difference_as_percent_of_the_mean_size": 4.1, "mean_absolute_difference_in_changes_between_members_as_percent_of_their_mean_size": 8.0}, "RPBE against r²SCAN+rVV10": {"on_each_member's_sign": {"agree": 8, "disagree": 0, "too_close_to_tell": 1}, "on_each_pair's_order": {"agree": 30, "disagree": 2, "too_close_to_tell": 4}, "mean_difference": 0.04, "mean_absolute_difference_as_percent_of_the_mean_size": 17.4, "mean_absolute_difference_in_changes_between_members_as_percent_of_their_mean_size": 39.0}}}, {"quantity": "the largest rise on the whole way from the reactants to the products, any desorption included, in eV", "methods_and_checks": ["Plane-wave PAW DFT on slabs in the DFT code, with no zero-point terms. A learned potential proposed the structures, r²SCAN+rVV10 converged them, and any other method is a single point on those. This sort of step hasn't been checked against measurements. Where 17 of our saddles' energies from the gas were set against experiments, mostly for small molecules on silicon and metals, r²SCAN+rVV10 was off by 0.38 eV on average (70% of their mean size), and too low in 16. On the same structures the error was 0.30 eV (55%) in rev-vdW-DF2, 0.28 eV (51%) in RPBE. RPBE has no dispersion term, so can put a state that dispersion binds, as it does a large adsorbed molecule, far too high. The methods' agreement is therefore also counted without it."], "members": [{"member": "bare Ge(100), with buckled dimers (p(2×2))", "note": "Its own record lists a doubt. Its saddle is very loose, or another motion's.", "r²SCAN+rVV10": 1.13, "HSE06-D3(BJ)": 1.18, "rev-vdW-DF2": 1.02, "RPBE": 1.07}, {"member": "bare Si(100), with buckled dimers (p(2×2))", "note": "Its own record lists a doubt.", "r²SCAN+rVV10": 0.81, "HSE06-D3(BJ)": 0.8, "rev-vdW-DF2": 0.71, "RPBE": 0.73}, {"member": "bare TiN(100)", "note": "Its own record lists a doubt. The program warned of one of its states in rev-vdW-DF2 and RPBE.", "r²SCAN+rVV10": 0.78, "rev-vdW-DF2": 0.68, "RPBE": 0.78}, {"member": "bare anatase TiO₂(101)", "note": "Its own record lists a doubt. The program warned of one of its states in HSE06-D3(BJ).", "r²SCAN+rVV10": 1.07, "HSE06-D3(BJ)": 1.04, "rev-vdW-DF2": 1.04, "RPBE": 1.23}, {"member": "bare cubic TaN(100), distorted", "note": "Its own record lists a doubt. ", "r²SCAN+rVV10": 0.1, "rev-vdW-DF2": 0.07, "RPBE": 0.24}, {"member": "bare monoclinic HfO₂(-111)", "r²SCAN+rVV10": 0.8, "HSE06-D3(BJ)": 0.8, "rev-vdW-DF2": 0.8, "RPBE": 1.19, "ωB97M-V": 0.83}, {"member": "bare monoclinic ZrO₂(-111)", "note": "Its own record lists a doubt. One of its bonds parts where no saddle was located, so its value may be too low.", "r²SCAN+rVV10": 0.77, "HSE06-D3(BJ)": 0.74, "rev-vdW-DF2": 0.76, "RPBE": 1.04, "ωB97M-V": 0.79}, {"member": "bare wurtzite ZnO(10-10)", "r²SCAN+rVV10": 0.45, "HSE06-D3(BJ)": 0.46, "rev-vdW-DF2": 0.41, "RPBE": 0.39, "ωB97M-V": 0.45}, {"member": "bare α-Al₂O₃(0001)", "note": "Its own record lists a doubt.", "r²SCAN+rVV10": 0.1, "HSE06-D3(BJ)": 0.13, "rev-vdW-DF2": 0.1, "RPBE": 0.01, "ωB97M-V": 0.09}, {"member": "bare β-Si₃N₄(0001)", "note": "Its own record lists a doubt. It counts from a metastable form of the surface, which other members may not.", "r²SCAN+rVV10": 0.61, "HSE06-D3(BJ)": 0.6, "rev-vdW-DF2": 0.53, "RPBE": 0.57, "ωB97M-V": 0.65}], "agreement": {"margin": 0.03, "all methods but RPBE": {"on_each_member's_sign": {"agree": 10, "disagree": 0}, "on_each_pair's_order": {"agree": 37, "disagree": 1, "too_close_to_tell": 7}}, "all methods": {"on_each_member's_sign": {"agree": 9, "disagree": 0, "too_close_to_tell": 1}, "on_each_pair's_order": {"agree": 35, "disagree": 3, "too_close_to_tell": 7}}, "rev-vdW-DF2 against r²SCAN+rVV10": {"on_each_member's_sign": {"agree": 10, "disagree": 0}, "on_each_pair's_order": {"agree": 37, "disagree": 1, "too_close_to_tell": 7}, "mean_difference": -0.05, "mean_absolute_difference_as_percent_of_the_mean_size": 7.6, "mean_absolute_difference_in_changes_between_members_as_percent_of_their_mean_size": 12.5}, "HSE06-D3(BJ) against r²SCAN+rVV10": {"on_each_member's_sign": {"agree": 8, "disagree": 0}, "on_each_pair's_order": {"agree": 26, "disagree": 0, "too_close_to_tell": 2}, "mean_difference": 0.00125, "mean_absolute_difference_as_percent_of_the_mean_size": 3.0, "mean_absolute_difference_in_changes_between_members_as_percent_of_their_mean_size": 8.5}, "ωB97M-V against r²SCAN+rVV10": {"on_each_member's_sign": {"agree": 5, "disagree": 0}, "on_each_pair's_order": {"agree": 9, "disagree": 0, "too_close_to_tell": 1}, "mean_difference": 0.016, "mean_absolute_difference_as_percent_of_the_mean_size": 3.7, "mean_absolute_difference_in_changes_between_members_as_percent_of_their_mean_size": 7.6}, "RPBE against r²SCAN+rVV10": {"on_each_member's_sign": {"agree": 9, "disagree": 0, "too_close_to_tell": 1}, "on_each_pair's_order": {"agree": 35, "disagree": 3, "too_close_to_tell": 7}, "mean_difference": 0.063, "mean_absolute_difference_as_percent_of_the_mean_size": 19.5, "mean_absolute_difference_in_changes_between_members_as_percent_of_their_mean_size": 46.1}}}, {"quantity": "the reaction energy, in eV"}]}